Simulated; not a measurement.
{"material": "amorphous Ge₂₆Se₃₈Te₃₆", "family": "selector and phase-change alloys", "design": {"base": "Ge", "second": "Te", "second_percent": 36, "third": "Se", "third_percent": 38, "fourth": null, "fourth_percent": 0}, "nominal_atomic_percent": {"Ge": 26.0, "Se": 38.0, "Te": 36.0}, "method": "A learned potential (a NEP) cooled 6 melts of about 100 atoms (starting temperature 1200 K) at 0.7 K/ps, under 0.3 GPa, and another, PET-MAD, annealed them. r²SCAN+rVV10 then relaxed each glass's atoms and volume at 0 K. The melts were cooled under a load, which was chosen to bring six trial glasses near their measured densities. So fast a quench leaves more disorder than a real glass has, and the composition may really crystallise or unmix. VASP then calculated the cells in r²SCAN+rVV10 at one k-point, without spin. A cell counts as relaxed if no force is over 0.15 eV/Å. A learned potential proposes how the ions follow a strain or a field, and directions in which it slides are pinned. That can leave one cell's modulus a fifth too high. The moduli are Voigt's averages, an upper bound. Neighbours are counted within 0.4 Å of the sum of their covalent radii but not across four-membered rings, and their means are over the atoms. The mean bond length averages each kind of bond's median. The formation energy is from the elements' crystals and molecules, whose runs had their own cutoff and k-meshes, with no correction. The electrons' responses are plain r²SCAN's. The spectrum is of independent electrons on a finer mesh, with the empty bands raised by HSE06's shift. Tauc's line is fitted where α is 100,000 to 400,000 per cm. The index is at 1550 nm, from that spectrum alone. The index leaves out the defects' absorption, below the Tauc gap or under 0.25 eV in r²SCAN. From that cut up to the foot of the range of Tauc's fit, or to 0.2 eV above the cut if that is higher, ε₂ is capped by a curve of Tauc's form, (1 − cut/E)², which is scaled to meet the spectrum there, so that ε₂ falls to zero with no step. That shape is a choice. The index's standard error holds the cut and the cap still. A nearly gapless cell's index can be a fifth from the others'.", "check_against_measurements": {"summary": "Against measurements on chalcogenide films and glasses, this method's mean error, and its root-mean-square error in a change, were: density 3% low and 4% (32 cases, and 1 with no value); Young's modulus 14% low and 20% (32 cases); index 7% high and 11% (18 cases); dielectric constant κ 4% high and 24% (8 cases, and 2 with no value); Tauc gap 22% low and 29% (27 cases). Over amorphous materials of all sorts, they were 1% high and 2% for 50 bond lengths, and 1% high and 13% for 53 coordination numbers. Between like materials the Tauc gap did no better than predicting no change. There were too few cases to judge dielectric constant κ. No formation energy or thermal conductivity was compared. The check didn't have the cap on the spectrum, so the errors with that are untested.", "properties": {"density": {"bar": "met", "least_change_taken_as_resolved": "10%"}, "Young's modulus": {"bar": "missed, with an error in a change of 20%, against a bar of 13% and 44% for predicting no change", "least_change_taken_as_resolved": "22%"}, "refractive index": {"bar": "missed, with an error in a change of 11%, against a bar of 3.5% and 22% for predicting no change", "least_change_taken_as_resolved": "13%"}, "mean bond length": {"bar": "missed, with an error in a change of 2.7% among films, against a bar of 2% and 22% for predicting no change", "least_change_taken_as_resolved": "4%"}, "mean coordination number": {"bar": "missed, with an error in a change of 13% (15% among films), against a bar of 10% and 69% for predicting no change", "least_change_taken_as_resolved": "17%"}}, "failed": {"Tauc gap, between like materials": "an error in a change of 29%, against a bar of 9% and 24% for predicting no change"}}, "density_g_per_cm3": {"mean": 4.773, "standard_error": 0.023, "cells": 6}, "youngs_modulus_gpa": null, "refractive_index": {"mean": 3.177, "standard_error": 0.021, "cells": 4}, "tauc_gap_ev": {"mean": 0.984, "standard_error": 0.048, "cells": 4}, "mean_coordination": {"mean": 2.557, "standard_error": 0.012, "cells": 6}, "mean_bond_length_angstrom": {"mean": 2.519, "standard_error": 0.005, "cells": 6}, "formation_energy_ev_per_atom": {"mean": -0.074, "standard_error": 0.002, "cells": 6}, "reuss_lower_bound_on_youngs_modulus_gpa": null, "neighbours": {"Ge": {"Ge": {"number": 0.103, "median_distance_angstrom": 2.508}, "Se": {"number": 2.622, "median_distance_angstrom": 2.388}, "Te": {"number": 1.173, "median_distance_angstrom": 2.623}}, "Se": {"Ge": {"number": 1.794, "median_distance_angstrom": 2.388}, "Te": {"number": 0.211, "median_distance_angstrom": 2.594}}, "Te": {"Ge": {"number": 0.847, "median_distance_angstrom": 2.623}, "Se": {"number": 0.222, "median_distance_angstrom": 2.594}, "Te": {"number": 1.083, "median_distance_angstrom": 2.788}}}, "spectrum": {"note": "Near and below the gap it includes the defect states that so fast a quench leaves. There one cell's transition can dominate, and so coarse a mesh can exaggerate it. Points that those lowest transitions dominate are left out.", "photon_energy_ev": [1.0, 1.5, 2.0, 2.5, 3.0, 3.5, 4.0], "epsilon_2": [1.039, 2.878, 6.428, 8.68, 9.414, 8.875, 8.036]}, "each_cells_hse06_gap_between_levels_at_gamma_ev": [1.143, 0.877, 0.697, 1.17], "hse06_shift_of_the_spectrum_ev": 0.426, "each_cells_refractive_index": [3.158, 3.212, 3.126, 3.211], "notes_on_the_results": {"why_null": "Values of youngs_modulus_gpa and reuss_lower_bound_on_youngs_modulus_gpa that aren't known to be sound are left out.", "remarks": ["Cell 1 gave no response to a field. Its electrons didn't converge along every axis, and its response is left out.", "Cell 3 gave no response to a field. Its ε∞ was very uneven or far too large, as a level in the gap can make it, and is left out.", "Cell 4 gave no response to a field. The electrons didn't reach self-consistency.", "HSE06's highest filled and lowest empty levels at Γ may be a defect's.", "HSE06's shift is how much further apart it puts the six levels on each side of the gap, on average, than r²SCAN does.", "Tauc's line is fitted to the cells' mean r²SCAN spectrum of independent electrons, raised by HSE06's shift, where α is 100,000 to 400,000 cm⁻¹.", "The cells that have a spectrum have a mean density of 4.788 g/cm³.", "The index depends on the place and the shape of its cut. With a linear ramp from 0.2 eV below the cut to 0.2 eV above it, in place of the cap, it would be 3.224."]}, "run_times": ["melt and quench on a learned NEP in LAMMPS, and an anneal on PET-MAD-S 1.6, 6 runs (100 atoms): 709 to 815 s each on 4 vCPUs (Intel Xeon).", "r²SCAN+rVV10 relaxation in VASP, 6 runs (100 atoms): 393 to 2,491 s each on 16 vCPUs (AMD EPYC, Intel Xeon).", "r²SCAN response to a field in VASP, 3 runs (100 atoms): 2,016 to 7,614 s each on 16 vCPUs (AMD EPYC, Intel Xeon).", "r²SCAN+rVV10 force constants in VASP, 3 runs (100 atoms): 587 to 765 s each on 16 vCPUs (Intel Xeon).", "r²SCAN+rVV10 elastic constants in VASP, 6 runs (100 atoms): 893 to 1,590 s each on 16 vCPUs (AMD EPYC).", "HSE06 levels in VASP, 4 runs (100 atoms): 153 to 270 s each on 16 vCPUs (AMD EPYC, Intel Xeon).", "r²SCAN optical spectrum in VASP, 4 runs (100 atoms): 641 to 895 s each on 16 vCPUs (AMD EPYC, Intel Xeon).", "r²SCAN response to a field in VASP, with no result: 5,941 s on 16 vCPUs (AMD EPYC)."]}